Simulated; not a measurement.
{"formula": "Sr2RhHfO6", "space_group": "Fm-3m", "property": "relaxed structure and formation energy", "method": {"name": "r²SCAN", "program": "dft", "known_error": "On oxides and halides in our tests, it missed measured formation enthalpies by 0.07 eV per atom and volumes by 1% on average. Its competing phases and elements may have used any of our builds. Put on one zero, their energies agreed within 0.13 meV per atom in nine of ten, but about one magnetic run in fifty ended in another state."}, "notes": ["A learned potential took the relaxation's first steps, and DFT finished it. No distortion of lower symmetry was looked for, except any that an order of spins or orbitals brings, so the crystal may be unstable against one.", "The values with spin–orbit coupling rest on a further run, with no atom moved and the spins started along c. All the others leave it out.", "The hull is built from a list of measured and predicted phases of these elements, in the same method. Most of those were relaxed by a learned potential and then loosely by DFT, which in a few left the potential's cell as it was.", "In our tests the cohesive energies of 22 transition metals missed by 0.4 eV per atom on average, and a compound carries its elements' errors in proportion.", "The states at the Fermi level are averaged over about 0.1 eV.", "The formation energy is relative to fcc Sr (ferromagnetic in r²SCAN, unlike the real metal; the moments lower that metal by about 8 meV per Sr atom), fcc Rh, hcp Hf and O₂ molecules.", "Our list of phases has no other structure of this formula, so none was compared.", "Without a U, r²SCAN can turn an insulating oxide or halide with moments into a metal.", "The magnetic orders were compared without spin–orbit coupling, which is strong on Rh, and can change which is lowest.", "r²SCAN can give a metal moments that are too large, or that the real one lacks, and can choose the wrong order."], "caution": "Some of these results are doubtful; see the notes after them.", "structure": {"cell": {"a": 8.019}, "sites": [["Sr", "8c", 0.25, 0.25, 0.25], ["Rh", "4a", 0, 0, 0], ["Hf", "4b", 0.5, 0.5, 0.5], ["O", "24e", 0.2456, 0, 0]], "relaxed_in": "r²SCAN", "before_relaxation": {"source": "a calculated one from the Alexandria database", "space_group": "Fm-3m", "cell": {"a": 8.094}, "sites": [["Sr", "8c", 0.25, 0.25, 0.25], ["Rh", "4a", 0, 0, 0], ["Hf", "4b", 0.5, 0.5, 0.5], ["O", "24e", 0.2469, 0, 0]]}}, "values": {"formation_energy_eV_per_atom": -2.744, "energy_above_hull_meV_per_atom": 9, "cohesive_energy_eV_per_atom": 5.99, "band_gap_eV": 0.0, "states_at_fermi_level_per_eV_per_atom": 0.33, "unenhanced_sommerfeld_coefficient_mJ_per_K2_per_mol_of_atoms": 0.77, "density_g_per_cm3": 7.12, "volume_Å3_per_atom": 12.89, "magnetic_order": "ferromagnetic", "kind_of_order_is_decided_in_this_method": true, "net_moment_μB_per_formula_unit": 1.0, "formation_energy_with_spin_orbit_eV_per_atom": -2.745, "band_gap_with_spin_orbit_eV": 0.0, "states_at_fermi_level_with_spin_orbit_per_eV_per_atom": 0.34, "dimensions_of_bonding": 3, "is_polar": false, "nearest_neighbours_Å": {"Rh–O": 1.97, "Hf–O": 2.04, "Sr–O": 2.84}, "neighbours": {"Sr": "12 O at 2.84 Å [SrO₁₂ cuboctahedron]", "Rh": "6 O at 1.97 Å [RhO₆ octahedron]", "Hf": "6 O at 2.04 Å [HfO₆ octahedron]", "O": "1 Rh at 1.97 Å, 1 Hf at 2.04 Å (Rh–O–Hf 180°) and 4 Sr at 2.84 Å"}, "shortest_distances_of_other_pairs_Å": {"Sr–Rh": 3.47, "Sr–Hf": 3.47}, "lowest_mixture_of_other_formulas": [{"formula": "SrHfO3", "space_group": "Pnma", "share_of_atoms": 0.5, "formation_energy_eV_per_atom": -3.652, "structure_is_from": "the Materials Project"}, {"formula": "SrRhO3", "space_group": "Cmcm", "share_of_atoms": 0.5, "formation_energy_eV_per_atom": -1.853, "structure_is_by_analogy": true}], "energy_above_that_mixture_meV_per_atom": 9}, "notes_on_the_results": {"notes": ["Through its 12 O, Sr shares faces with 6 Sr, 4 Rh and 4 Hf, and corners with 12 Sr. Through its 6 O, Rh shares faces with 8 Sr, and corners with 6 Hf. Through its 6 O, Hf shares faces with 8 Sr, and corners with 6 Rh.", "The Rh ions lie on a symmetry axis and, by a rough count from the net moment, may have their d level partly filled. Uniform strains that split it led to no clearly lower state, but no run started from a Jahn–Teller distortion that alternates from ion to ion. So r²SCAN could have missed a gap that needs such a distortion, or an order of the orbitals or charges."]}, "run_times": {"relaxation_and_ground_state": ["The learned potential PET-MAD, first guess at the structure, which DFT may not use (10 atoms): 12 s on 4 vCPUs (Intel Xeon).", "r²SCAN single point, 19 runs: from 6 s (10 atoms, 6×6×6 k-mesh, light settings) to 25 s (10 atoms, 1,024 k-points, spin-polarised) on 4 vCPUs (AMD EPYC), summing to 3.8 min.", "r²SCAN single point, 3 runs (spin-polarised): from 11 s (40 atoms, 64 k-points, light settings) to 60 s (40 atoms, 256 k-points) on 16 vCPUs (AMD EPYC), summing to 83 s.", "r²SCAN relaxation (10 atoms, 7×7×7 k-mesh, spin-polarised, 5 steps): 11 s on 16 vCPUs (AMD EPYC).", "r²SCAN single point with band energies (10 atoms, 1,024 k-points, bands at 72 k-points, spin-polarised): 6 s on 16 vCPUs (AMD EPYC).", "r²SCAN single point with band energies (10 atoms, 1,024 k-points, bands at 5 k-points, spin-polarised): 23 s on 4 vCPUs (AMD EPYC).", "r²SCAN single point with density of states (10 atoms, 5×5×5 k-mesh, 10×10×10 k-mesh for the density of states, spin-polarised): 21 s on 4 vCPUs (AMD EPYC).", "r²SCAN+SOC single point with density of states (10 atoms, 5×5×5 k-mesh, 10×10×10 k-mesh for the density of states): 18 s on 16 vCPUs (AMD EPYC).", "Together these used 50 vCPU-minutes."]}}